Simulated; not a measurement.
{"formula": "La5Rh2Ge5", "space_group": "C2/m", "property": "Bader charges", "method": {"name": "r²SCAN, with Bader's analysis of the density", "program": "our DFT code", "known_error": "In our tests on over 100 crystals, our DFT code's and VASP's mean charges of an element differed by 0.01 e in the median, and by about 0.3 e at most, in perchlorates, where our DFT code's match a calculation with all the electrons."}, "notes": ["Sites are numbered by element in the order of the structure's list, and are given only where an element's atoms differ by 0.05 e or more.", "A Bader charge is not an oxidation state: in a salt it's usually smaller, and in an alloy it also counts how the atoms share the space.", "Our own script averages the atoms' charges, and gives any maximum of the density on a bond between two like atoms of a non-metal or metalloid to those atoms.", "Electrons between the atoms, as in an electride, count as an atom's unless the density has a maximum there."], "values": {"mean_charges_e": {"La": 1.45, "Rh": -1.05, "Ge": -1.03}, "charges_of_unlike_sites_e": {"La1": 1.53, "La2": 1.44, "La3": 1.42, "Ge1": -1.0, "Ge2": -0.75, "Ge3": -1.32}, "mean_basin_volumes_Å3": {"La": 23.2, "Rh": 22.7, "Ge": 27.5}}, "structure": {"cell": {"a": 15.634, "b": 4.305, "c": 11.366, "beta": 128.65}, "sites": [["La", "2a", 0, 0, 0], ["La", "4i", 0.299, 0, 0.4111], ["La", "4i", 0.376, 0, 0.1878], ["Rh", "4i", 0.3872, 0, 0.7314], ["Ge", "2c", 0, 0, 0.5], ["Ge", "4i", 0.0571, 0, 0.3209], ["Ge", "4i", 0.302, 0, 0.8603]], "relaxed_in": "r²SCAN", "starting_structure": "a calculated one from the Alexandria database"}, "ground_state": {"method": "r²SCAN", "program": "our DFT code", "energy_above_hull_meV_per_atom": 97, "magnetic_order": "none"}, "run_times": {"this_property": ["Our DFT code, r²SCAN single point with Bader charges (12 atoms, 300 k-points): 22 s on 16 vCPUs (Intel Xeon)."]}}